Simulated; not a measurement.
{"material": "monolayer GeSe on IrTe₂", "family": "contacts to monolayer semiconductors", "design": {"channel": "GeSe", "contact": "IrTe2", "face": null}, "system": "monolayer GeSe on IrTe₂", "channel": "GeSe", "contact": "IrTe₂", "contact_structure": "1T", "contact_face": "(0001)", "method": "One unstrained sheet on a slab of the contact, relaxed in r²SCAN+rVV10 by our DFT code, with 0.1 eV of Gaussian smearing, from a structure that the learned potential PET-MAD had chosen and relaxed. The free sheet's HSE06 band edges, with spin–orbit shifts from r²SCAN in VASP, are placed by the electrostatic potential at the sheet's innermost atoms. The values are the cells' weighted mean.", "check_against_measurements": {"summary": "Against published spectra of 18 monolayers on clean conductors (such as those of Bruix et al.), hole barriers were 0.20 eV off (root mean square, and 0.64 at worst), and the change from one channel to another 0.13 eV off, while three monolayer transistors' electron barriers (Xing et al. and Liu et al.) were 0.16 to 0.63 eV under the calculated ones. The change from one contact to another is much less sure: in those spectra it was 0.23 eV off, no better than predicting no change (0.20), and in devices, mostly of thicker flakes that were calculated as one sheet, it was 0.34 eV off against 0.42, a gain that rests on one laboratory's series, with only 5 of 14 large calculated changes measured at half their size or more. One more measured contact gave no result, as its relaxation didn't settle. A later comparison, with one spectrum each of MoSSe, WSSe, PtTe₂, phosphorene, arsenene and PbI₂ (such as that of Sakano et al.), was worse: their hole barriers were 0.38 eV off (0.73 for phosphorene), and a change of channel 0.41 eV, against 0.73 for predicting none. Beyond those, only the dichalcogenides of Mo and W, PtSe₂, InSe and GaSe were compared. The other properties, the metallic compounds and most of the other contacts weren't.", "properties": {"electron barrier": {"bar": "missed, with an error of 0.23 eV in a change of contact in spectra, against 0.20 for predicting no change, though it met the bar in devices and, over all the spectra, for a change of channel", "least_change_taken_as_resolved": "0.45 eV"}, "hole barrier": {"bar": "missed, with an error of 0.23 eV in a change of contact in spectra, against 0.20 for predicting no change, though it met the bar in devices and, over all the spectra, for a change of channel", "least_change_taken_as_resolved": "0.45 eV"}}, "failed": {"a barrier's change between two contacts, against spectra": "an error in a change of 0.23 eV, against a bar of 0.40 and 0.20 for predicting no change, though it beat that against devices"}}, "limits": "This is an ideal, clean and static contact to an undoped sheet, unlike a metal that is evaporated straight onto one. The free sheet's edges are moved rigidly, which leaves out the contact's screening of the gap and the mixing of their states. Barriers read from transistors can be far lower. Only pure Fe, Co and Ni have spin, and no charge density wave is looked for, though a contact's free top layer can relax into one. The sheet can shift one thin slab's work function by up to about 0.3 eV.", "definitions": "The electron barrier is the sheet's conduction edge less the Fermi level, and the hole barrier the Fermi level less its valence edge. The spacing is between the two facing planes of atoms. The work of separation parts the two without letting either relax.", "free_sheet": {"structure": "puckered", "lattice_A": [3.768, 4.628], "ionisation_energy_eV": 5.114, "electron_affinity_eV": 3.244}, "values": {"electron_barrier_eV": 1.513, "hole_barrier_eV": 0.357, "work_function_of_slab_underside_eV": 5.069, "vacuum_level_change_on_adding_sheet_eV": -0.203, "rigid_work_of_separation_J_per_m2": 0.397, "spacing_between_outer_planes_A": 3.254}, "cells": [{"contact_thickness": "2 layers", "contact_strains": [0.0166, -0.0441], "area_A2": 52.32, "weight": 0.57, "values": {"electron_barrier_eV": 1.541, "hole_barrier_eV": 0.33, "work_function_of_slab_underside_eV": 5.09, "vacuum_level_change_on_adding_sheet_eV": -0.195, "rigid_work_of_separation_J_per_m2": 0.387, "spacing_between_outer_planes_A": 3.288}, "largest_force_eV_per_A": 0.015, "structure_from_learned_potential": {"cell_A": [[3.768, 0.0, 0.0], [0.0, 13.884, 0.0], [0.0, 0.0, 28.295]], "symbols": ["Ge", "Ge", "Se", "Se", "Ge", "Ge", "Se", "Se", "Ge", "Ge", "Se", "Se", "Te", "Te", "Te", "Te", "Ir", "Ir", "Ir", "Ir", "Te", "Te", "Te", "Te", "Te", "Te", "Te", "Te", "Ir", "Ir", "Ir", "Ir", "Te", "Te", "Te", "Te"], "positions_A": [[3.741, 2.604, 18.346], [5.617, 4.885, 21.068], [3.736, 3.168, 20.825], [5.609, 5.548, 18.625], [3.726, 7.279, 18.58], [5.613, 9.466, 21.295], [3.73, 7.75, 21.144], [5.609, 9.92, 18.781], [3.724, 11.624, 18.38], [5.614, 14.156, 20.961], [3.731, 12.442, 20.783], [5.623, 14.749, 18.504], [1.878, 10.667, 15.343], [-0.004, 7.144, 15.394], [1.876, 3.622, 15.364], [-0.009, 0.192, 15.336], [-0.006, 9.405, 13.971], [1.883, 5.912, 13.986], [-0.006, 2.447, 13.908], [1.877, 12.898, 13.903], [1.878, 8.185, 12.569], [-0.001, 4.749, 12.549], [1.877, 1.273, 12.475], [-0.008, 11.648, 12.519], [1.884, 10.413, 9.852], [0.0, 6.942, 9.852], [1.884, 3.471, 9.852], [0.0, 0.0, 9.852], [0.0, 9.256, 8.454], [1.884, 5.785, 8.454], [0.0, 2.314, 8.454], [1.884, 12.727, 8.454], [1.884, 8.099, 7.0], [0.0, 4.628, 7.0], [1.884, 1.157, 7.0], [0.0, 11.57, 7.0]]}, "structure_after_dft": {"cell_A": [[3.768, 0.0, 0.0], [0.0, 13.884, 0.0], [0.0, 0.0, 28.295]], "symbols": ["Ge", "Ge", "Se", "Se", "Ge", "Ge", "Se", "Se", "Ge", "Ge", "Se", "Se", "Te", "Te", "Te", "Te", "Ir", "Ir", "Ir", "Ir", "Te", "Te", "Te", "Te", "Te", "Te", "Te", "Te", "Ir", "Ir", "Ir", "Ir", "Te", "Te", "Te", "Te"], "positions_A": [[3.739, 2.556, 18.37], [5.619, 4.903, 21.044], [3.735, 3.182, 20.835], [5.618, 5.602, 18.612], [3.734, 7.339, 18.654], [5.617, 9.474, 21.376], [3.733, 7.755, 21.22], [5.618, 9.984, 18.874], [3.734, 11.688, 18.524], [5.621, 14.187, 21.041], [3.736, 12.462, 20.934], [5.624, 14.706, 18.562], [1.881, 10.681, 15.307], [-0.002, 7.187, 15.332], [1.881, 3.678, 15.315], [-0.005, 0.235, 15.294], [-0.003, 9.436, 13.913], [1.882, 5.951, 13.938], [-0.004, 2.484, 13.888], [1.88, 12.911, 13.879], [1.881, 8.201, 12.524], [-0.002, 4.751, 12.519], [1.88, 1.272, 12.473], [-0.005, 11.668, 12.49], [1.884, 10.413, 9.816], [0.0, 6.942, 9.816], [1.884, 3.471, 9.816], [0.0, 0.0, 9.816], [0.0, 9.256, 8.423], [1.884, 5.785, 8.423], [0.0, 2.314, 8.423], [1.884, 12.727, 8.423], [1.884, 8.099, 6.986], [0.0, 4.628, 6.986], [1.884, 1.157, 6.986], [0.0, 11.57, 6.986]]}}, {"contact_thickness": "2 layers", "contact_strains": [0.0318, 0.0046], "area_A2": 209.27, "weight": 0.43, "values": {"electron_barrier_eV": 1.477, "hole_barrier_eV": 0.393, "work_function_of_slab_underside_eV": 5.041, "vacuum_level_change_on_adding_sheet_eV": -0.213, "rigid_work_of_separation_J_per_m2": 0.41, "spacing_between_outer_planes_A": 3.21}, "largest_force_eV_per_A": 0.038, "structure_from_learned_potential": {"cell_A": [[7.537, 9.256, 0.0], [-15.073, 9.256, 0.0], [0.0, 0.0, 27.837]], "symbols": ["Ge", "Ge", "Se", "Se", "Ge", "Ge", "Se", "Se", "Ge", "Ge", "Se", "Se", "Ge", "Ge", "Se", "Se", "Ge", "Ge", "Se", "Se", "Ge", "Ge", "Se", "Se", "Ge", "Ge", "Se", "Se", "Ge", "Ge", "Se", "Se", "Ge", "Ge", "Se", "Se", "Ge", "Ge", "Se", "Se", "Ge", "Ge", "Se", "Se", "Ge", "Ge", "Se", "Se", "Te", "Te", "Te", "Te", "Te", "Te", "Te", "Te", "Te", "Te", "Te", "Te", "Te", "Te", "Te", "Ir", "Ir", "Ir", "Ir", "Ir", "Ir", "Ir", "Ir", "Ir", "Ir", "Ir", "Ir", "Ir", "Ir", "Ir", "Te", "Te", "Te", "Te", "Te", "Te", "Te", "Te", "Te", "Te", "Te", "Te", "Te", "Te", "Te", "Te", "Te", "Te", "Te", "Te", "Te", "Te", "Te", "Te", "Te", "Te", "Te", "Te", "Te", "Te", "Ir", "Ir", "Ir", "Ir", "Ir", "Ir", "Ir", "Ir", "Ir", "Ir", "Ir", "Ir", "Ir", "Ir", "Ir", "Te", "Te", "Te", "Te", "Te", "Te", "Te", "Te", "Te", "Te", "Te", "Te", "Te", "Te", "Te"], "positions_A": [[-5.365, 17.546, 17.911], [-3.457, 19.866, 20.613], [-5.358, 18.175, 20.385], [-3.456, 20.442, 18.152], [-1.578, 12.928, 18.032], [0.279, 15.26, 20.707], [-1.606, 13.539, 20.498], [0.318, 15.737, 18.21], [-1.56, 17.5, 17.94], [0.321, 19.826, 20.649], [-1.58, 18.127, 20.415], [0.329, 20.361, 18.182], [-1.532, 22.113, 17.946], [0.294, 24.484, 20.599], [-1.556, 22.754, 20.471], [0.264, 25.067, 18.118], [2.193, 13.057, 18.121], [4.095, 15.226, 20.82], [2.18, 13.541, 20.653], [4.098, 15.679, 18.311], [2.222, 17.442, 17.996], [4.107, 19.823, 20.68], [2.212, 18.108, 20.458], [4.127, 20.384, 18.218], [2.22, 22.065, 17.906], [4.023, 24.508, 20.587], [2.176, 22.772, 20.378], [4.051, 25.06, 18.107], [5.894, 8.226, 17.901], [7.831, 10.644, 20.589], [5.949, 8.935, 20.364], [7.837, 11.281, 18.139], [5.98, 13.049, 18.116], [7.874, 15.183, 20.837], [5.972, 13.492, 20.698], [7.843, 15.648, 18.329], [5.975, 17.39, 17.994], [7.88, 19.86, 20.641], [6.001, 18.135, 20.447], [7.891, 20.518, 18.186], [9.765, 12.958, 18.054], [11.627, 15.193, 20.74], [9.759, 13.469, 20.624], [11.582, 15.703, 18.244], [9.69, 17.38, 17.93], [11.611, 19.896, 20.591], [9.749, 18.169, 20.387], [11.621, 20.588, 18.144], [0.024, 0.197, 14.954], [2.529, 3.346, 14.973], [-1.488, 3.927, 15.006], [-5.505, 4.513, 14.997], [5.097, 6.423, 14.908], [1.059, 7.068, 14.952], [-2.993, 7.683, 14.99], [-7.015, 8.285, 14.993], [-11.028, 8.874, 14.976], [3.529, 10.051, 14.918], [-0.516, 10.693, 14.893], [-4.536, 11.36, 14.901], [-8.536, 11.995, 14.925], [-1.974, 14.397, 14.951], [-5.966, 15.02, 14.912], [0.352, 2.522, 13.672], [2.883, 5.624, 13.644], [-1.155, 6.232, 13.699], [-5.176, 6.835, 13.696], [5.401, 8.697, 13.57], [1.354, 9.311, 13.572], [-2.695, 9.916, 13.591], [-6.709, 10.536, 13.61], [-10.715, 11.163, 13.642], [-3.657, 3.127, 13.669], [-0.128, 12.999, 13.632], [-4.126, 13.626, 13.578], [-8.15, 14.253, 13.586], [-9.182, 7.458, 13.653], [-5.655, 17.328, 13.611], [-1.808, 1.777, 12.305], [0.682, 4.837, 12.349], [-3.327, 5.448, 12.362], [-7.333, 6.066, 12.334], [3.208, 7.91, 12.275], [-0.848, 8.499, 12.299], [-4.885, 9.108, 12.303], [-8.894, 9.76, 12.303], [-12.891, 10.402, 12.314], [1.729, 11.632, 12.29], [-2.283, 12.219, 12.271], [-6.317, 12.837, 12.274], [-10.364, 13.47, 12.308], [-3.801, 15.952, 12.294], [-7.82, 16.564, 12.268], [0.0, 0.0, 9.64], [2.512, 3.085, 9.64], [-1.507, 3.702, 9.64], [-5.527, 4.319, 9.64], [5.024, 6.17, 9.64], [1.005, 6.788, 9.64], [-3.015, 7.405, 9.64], [-7.034, 8.022, 9.64], [-11.054, 8.639, 9.64], [3.517, 9.873, 9.64], [-0.502, 10.49, 9.64], [-4.522, 11.107, 9.64], [-8.542, 11.724, 9.64], [-2.01, 14.192, 9.64], [-6.029, 14.809, 9.64], [0.335, 2.262, 8.357], [2.847, 5.348, 8.357], [-1.172, 5.965, 8.357], [-5.192, 6.582, 8.357], [5.359, 8.433, 8.357], [1.34, 9.05, 8.357], [-2.68, 9.667, 8.357], [-6.699, 10.284, 8.357], [-10.719, 10.901, 8.357], [-3.685, 2.88, 8.357], [-0.168, 12.752, 8.357], [-4.187, 13.369, 8.357], [-8.206, 13.986, 8.357], [-9.211, 7.199, 8.357], [-5.694, 17.072, 8.357], [-1.842, 1.44, 7.0], [0.67, 4.525, 7.0], [-3.35, 5.142, 7.0], [-7.369, 5.759, 7.0], [3.182, 7.61, 7.0], [-0.837, 8.227, 7.0], [-4.857, 8.844, 7.0], [-8.876, 9.461, 7.0], [-12.896, 10.078, 7.0], [1.675, 11.313, 7.0], [-2.345, 11.93, 7.0], [-6.364, 12.547, 7.0], [-10.384, 13.164, 7.0], [-3.852, 15.632, 7.0], [-7.872, 16.249, 7.0]]}, "structure_after_dft": {"cell_A": [[7.537, 9.256, 0.0], [-15.073, 9.256, 0.0], [0.0, 0.0, 27.837]], "symbols": ["Ge", "Ge", "Se", "Se", "Ge", "Ge", "Se", "Se", "Ge", "Ge", "Se", "Se", "Ge", "Ge", "Se", "Se", "Ge", "Ge", "Se", "Se", "Ge", "Ge", "Se", "Se", "Ge", "Ge", "Se", "Se", "Ge", "Ge", "Se", "Se", "Ge", "Ge", "Se", "Se", "Ge", "Ge", "Se", "Se", "Ge", "Ge", "Se", "Se", "Ge", "Ge", "Se", "Se", "Te", "Te", "Te", "Te", "Te", "Te", "Te", "Te", "Te", "Te", "Te", "Te", "Te", "Te", "Te", "Ir", "Ir", "Ir", "Ir", "Ir", "Ir", "Ir", "Ir", "Ir", "Ir", "Ir", "Ir", "Ir", "Ir", "Ir", "Te", "Te", "Te", "Te", "Te", "Te", "Te", "Te", "Te", "Te", "Te", "Te", "Te", "Te", "Te", "Te", "Te", "Te", "Te", "Te", "Te", "Te", "Te", "Te", "Te", "Te", "Te", "Te", "Te", "Te", "Ir", "Ir", "Ir", "Ir", "Ir", "Ir", "Ir", "Ir", "Ir", "Ir", "Ir", "Ir", "Ir", "Ir", "Ir", "Te", "Te", "Te", "Te", "Te", "Te", "Te", "Te", "Te", "Te", "Te", "Te", "Te", "Te", "Te"], "positions_A": [[-5.353, 17.573, 17.926], [-3.425, 19.849, 20.576], [-5.339, 18.159, 20.404], [-3.427, 20.412, 18.11], [-1.551, 12.943, 18.121], [0.304, 15.271, 20.742], [-1.6, 13.553, 20.582], [0.347, 15.711, 18.23], [-1.526, 17.476, 17.925], [0.335, 19.8, 20.635], [-1.562, 18.096, 20.399], [0.369, 20.343, 18.17], [-1.503, 22.088, 17.921], [0.296, 24.48, 20.551], [-1.541, 22.731, 20.429], [0.25, 25.127, 18.088], [2.216, 13.062, 18.227], [4.13, 15.204, 20.896], [2.198, 13.536, 20.762], [4.122, 15.666, 18.39], [2.261, 17.4, 18.006], [4.104, 19.812, 20.697], [2.228, 18.084, 20.462], [4.17, 20.393, 18.241], [2.25, 22.061, 17.933], [4.031, 24.523, 20.57], [2.18, 22.774, 20.377], [4.063, 25.061, 18.084], [5.882, 8.317, 17.996], [7.873, 10.654, 20.571], [5.97, 8.944, 20.455], [7.858, 11.257, 18.108], [6.004, 13.024, 18.157], [7.91, 15.134, 20.899], [6.002, 13.459, 20.744], [7.85, 15.678, 18.42], [5.989, 17.388, 18.082], [7.876, 19.877, 20.686], [6.014, 18.13, 20.522], [7.92, 20.536, 18.234], [9.791, 12.93, 18.028], [11.649, 15.159, 20.727], [9.79, 13.433, 20.605], [11.571, 15.79, 18.262], [9.665, 17.452, 18.058], [11.632, 19.923, 20.623], [9.762, 18.182, 20.499], [11.635, 20.584, 18.168], [-0.002, -0.086, 14.933], [2.502, 3.02, 14.896], [-1.523, 3.627, 14.941], [-5.554, 4.236, 14.954], [5.048, 6.072, 14.882], [1.022, 6.71, 14.913], [-3.023, 7.346, 14.926], [-7.053, 7.978, 14.914], [-11.06, 8.585, 14.914], [3.497, 9.767, 14.934], [-0.548, 10.386, 14.908], [-4.571, 11.027, 14.878], [-8.566, 11.658, 14.868], [-2.034, 14.117, 14.911], [-6.024, 14.719, 14.885], [0.313, 2.212, 13.64], [2.856, 5.3, 13.601], [-1.176, 5.914, 13.64], [-5.208, 6.531, 13.648], [5.354, 8.382, 13.636], [1.319, 8.998, 13.629], [-2.717, 9.61, 13.606], [-6.731, 10.229, 13.575], [-10.741, 10.853, 13.589], [-3.713, 2.821, 13.672], [-0.191, 12.689, 13.658], [-4.188, 13.312, 13.608], [-8.19, 13.935, 13.582], [-9.226, 7.158, 13.628], [-5.701, 17.024, 13.628], [-1.87, 1.429, 12.297], [0.657, 4.5, 12.276], [-3.363, 5.112, 12.304], [-7.381, 5.728, 12.291], [3.171, 7.599, 12.27], [-0.862, 8.194, 12.276], [-4.892, 8.797, 12.256], [-8.915, 9.433, 12.24], [-12.933, 10.063, 12.267], [1.664, 11.296, 12.29], [-2.34, 11.894, 12.252], [-6.354, 12.512, 12.221], [-10.385, 13.14, 12.234], [-3.86, 15.614, 12.26], [-7.877, 16.241, 12.254], [0.0, 0.0, 9.665], [2.512, 3.085, 9.665], [-1.507, 3.702, 9.665], [-5.527, 4.319, 9.665], [5.024, 6.17, 9.665], [1.005, 6.788, 9.665], [-3.015, 7.405, 9.665], [-7.034, 8.022, 9.665], [-11.054, 8.639, 9.665], [3.517, 9.873, 9.665], [-0.502, 10.49, 9.665], [-4.522, 11.107, 9.665], [-8.542, 11.724, 9.665], [-2.01, 14.192, 9.665], [-6.029, 14.809, 9.665], [0.335, 2.262, 8.322], [2.847, 5.348, 8.322], [-1.172, 5.965, 8.322], [-5.192, 6.582, 8.322], [5.359, 8.433, 8.322], [1.34, 9.05, 8.322], [-2.68, 9.667, 8.322], [-6.699, 10.284, 8.322], [-10.719, 10.901, 8.322], [-3.685, 2.88, 8.322], [-0.168, 12.752, 8.322], [-4.187, 13.369, 8.322], [-8.206, 13.986, 8.322], [-9.211, 7.199, 8.322], [-5.694, 17.072, 8.322], [-1.842, 1.44, 7.007], [0.67, 4.525, 7.007], [-3.35, 5.142, 7.007], [-7.369, 5.759, 7.007], [3.182, 7.61, 7.007], [-0.837, 8.227, 7.007], [-4.857, 8.844, 7.007], [-8.876, 9.461, 7.007], [-12.896, 10.078, 7.007], [1.675, 11.313, 7.007], [-2.345, 11.93, 7.007], [-6.364, 12.547, 7.007], [-10.384, 13.164, 7.007], [-3.852, 15.632, 7.007], [-7.872, 16.249, 7.007]]}}], "notes_on_the_results": {"notes": ["in the first cell, the atoms of the sheet's lowest plane lie from 3.06 to 3.56 Å over the contact's top plane, and the barriers are means over places that differ by up to 0.03 eV"]}, "run_times": ["starting structure from the learned potential PET-MAD, 2 runs (36 to 138 atoms): 26 to 52 s each on 16 vCPUs (AMD EPYC, Intel Xeon).", "r²SCAN+rVV10 relaxation in our DFT code (36 atoms): 200 s on 16 vCPUs (AMD EPYC).", "r²SCAN+rVV10 single point in our DFT code (36 atoms): 97 s on 16 vCPUs (AMD EPYC).", "r²SCAN+rVV10 single points on the whole and its two parts in our DFT code (36 atoms): 104 s on 16 vCPUs (AMD EPYC).", "r²SCAN+rVV10 relaxation in our DFT code (138 atoms): 2,109 s on 60 vCPUs (Intel Xeon).", "r²SCAN+rVV10 single point in our DFT code (138 atoms): 228 s on 60 vCPUs (AMD EPYC).", "r²SCAN+rVV10 single points on the whole and its two parts in our DFT code (138 atoms): 754 s on 60 vCPUs (AMD EPYC)."]}